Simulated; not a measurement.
{"formula": "Y2RhGa8", "space_group": "P4/mmm", "property": "electric field gradients and quadrupole couplings", "method": {"name": "r²SCAN", "program": "dft", "known_error": "In our tests on 74 crystals, 83 quadrupole couplings of various elements lay typically 10% from the measured ones, and within 25% four times in five, though small ones can be far off."}, "notes": ["The gradients are for atoms at rest. Vzz is the tensor's principal value of largest size. A coupling is the size of eQVzz/h, for the isotope's tabulated quadrupole moment Q (Stone, IAEA, INDC(NDS)-0833, 2021). A site's number counts its element's sites in the structure's order."], "caution": "Some of these results are doubtful; see the notes after them.", "values": {"sites": {"Y": {"Vzz_1e21_V_per_m2": -0.84, "asymmetry": 0.0}, "Rh": {"Vzz_1e21_V_per_m2": -0.74, "asymmetry": 0.0}, "Ga1": {"Vzz_1e21_V_per_m2": 7.74, "asymmetry": 0.18, "Vzz_axis": "at right angles to c", "isotope": "69Ga", "quadrupole_coupling_size_MHz": 32.0, "highest_NQR_line_MHz": 16.1}, "Ga2": {"Vzz_1e21_V_per_m2": 5.37, "asymmetry": 0.0, "Vzz_axis": "along c", "isotope": "69Ga", "quadrupole_coupling_size_MHz": 22.2, "highest_NQR_line_MHz": 11.1}, "Ga3": {"Vzz_1e21_V_per_m2": 12.5, "asymmetry": 0.47, "Vzz_axis": "at right angles to c", "isotope": "69Ga", "quadrupole_coupling_size_MHz": 51.5, "highest_NQR_line_MHz": 26.7}}}, "structure": {"cell": {"a": 4.271, "c": 11.079}, "sites": [["Y", "2g", 0, 0, 0.3089], ["Rh", "1a", 0, 0, 0], ["Ga", "2e", 0, 0.5, 0.5], ["Ga", "2h", 0.5, 0.5, 0.3028], ["Ga", "4i", 0, 0.5, 0.1215]], "relaxed_in": "r²SCAN", "starting_structure": "a calculated one from the Alexandria database"}, "ground_state": {"method": "r²SCAN", "program": "dft", "energy_above_hull_meV_per_atom": 32, "magnetic_order": "none"}, "notes_on_the_results": {"notes": ["By Löwdin's projections, Ga1's p orbital along the axis of Vzz holds 0.54 electrons, and the two across it 0.72 each on average; Ga2's p orbital along the axis of Vzz holds 0.61 electrons, and the two across it 0.72 each on average; Ga3's p orbital along the axis of Vzz holds 0.52 electrons, and the two across it 0.75 each on average. These counts move charge from anions to cations, so they compare only between sites with like neighbours, and to about 0.03 electron. In our tests such counts followed large changes of a gradient, but not always those of about 10%.", "At Y and Rh, a coarser mesh of k-points may change the gradient by up to a quarter, or by 0.04 × 10²¹ V/m² where it is small."]}, "run_times": {"this_property": ["r²SCAN single point with electric field gradients (11 atoms, 968 k-points): 11 s on 16 vCPUs (AMD EPYC).", "r²SCAN single point with electric field gradients (11 atoms, 432 k-points): 21 s on 4 vCPUs (AMD EPYC).", "r²SCAN single point (11 atoms, 432 k-points): 24 s on 4 vCPUs (AMD EPYC).", "Together these used 5.9 vCPU-minutes."]}}